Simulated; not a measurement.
{"formula": "InF3", "space_group": "R-3c", "property": "an insulator's gap by self-consistent GW, with excitons in the screening", "method": {"name": "QSGW with the vertex, starting from the crystal as relaxed in r²SCAN", "program": "VASP 6.6.1; our DFT code", "as_run": ["QSGW with the vertex, by VASP on top of our DFT code's G₀W₀, on the structure that r²SCAN relaxed in our DFT code, without spin–orbit coupling or phonons. Starting from HSE06, the levels and orbitals are iterated in both G and the screening, first plainly and then with the attraction between electrons and holes in the screening."], "by_quantity": ["band gap, least direct gap: QSGW with the vertex"], "in_general": "Quasiparticle self-consistent GW, with a vertex that adds the attraction between electrons and holes to its screening, and so removes most of plain QSGW's excess. A like method missed measured gaps by 0.3 eV on average over 101 crystals (Großmann and colleagues, 2025). Spin–orbit coupling and phonons, which both narrow gaps, are left out. Our DFT code calculates the first step and VASP the further cycles. Our own scripts extrapolate the first step in plane waves and k-points, add the cycles' change, corrected for their coarse mesh, and interpolate onto denser bands.", "caveats": ["The vertex's step is from 8 k-points, with 34 filled bands and 36 empty ones. The numerical error is about ±0.33 eV, its largest part from the vertex's bands and cycles."]}, "notes": ["QSGW with the vertex, by VASP on top of our DFT code's G₀W₀, on the structure that r²SCAN relaxed in our DFT code, without spin–orbit coupling or phonons. Starting from HSE06, the levels and orbitals are iterated in both G and the screening, first plainly and then with the attraction between electrons and holes in the screening.", "The attraction between electrons and holes makes the electrons screen more strongly, and that is what narrows the gap.", "Spin–orbit coupling on In can narrow the gap by tenths of an eV or more where its p or d states form a band edge, above all a degenerate one."], "values": {"band_gap_by_QSGW_with_the_vertex_in_eV": 9.83, "least_direct_gap_by_QSGW_with_the_vertex_in_eV": 9.88}, "structure": {"cell": {"a": 5.296, "c": 14.602}, "sites": [["In", "6b", 0, 0, 0], ["F", "18e", 0.3671, 0, 0.25]], "relaxed_in": "r²SCAN", "starting_structure": "a measured one from the Crystallography Open Database"}, "notes_on_the_results": {"notes": ["Band gap by QSGW with the vertex: 9.83 eV, indirect, from the zone-boundary point k = (0, 0.5, 1) to Γ. The least direct gap is 9.88 eV, at Γ. Other k-points, in another valley or along a flat band, lie so near an edge in energy that whether the gap is direct is too close to tell. Here k is in the reciprocal axes of the conventional cell.", "Between the two edge states HSE06 gives a gap of 6.46 eV, one step of GW from it gives 9.06, QSGW gives 10.69 and QSGW with the vertex gives 9.83."], "on_the_method": {"uncertainty_of_the_calculation": {"band gap": "0.33 eV"}}}, "run_times": {"this_calculation": ["Our DFT code, G₀W₀@HSE06 quasiparticle energies with their ground state, 2 runs (8 atoms, 303 bands, 100 eV screening cutoff): 1.7 min (3×3×3 k-mesh) and 5.0 min (4×4×4 k-mesh) on 4 vCPUs (AMD EPYC).", "Our DFT code, G₀W₀@r²SCAN quasiparticle energies with their ground state, 3 runs (8 atoms, 4 k-points): from 5 s (303 bands, 100 eV screening cutoff) to 82 s (1,168 bands, 260 eV screening cutoff) on 4 vCPUs (AMD EPYC), summing to 1.9 min.", "Our DFT code, G₀W₀@r²SCAN quasiparticle energies with their ground state (8 atoms, 4 k-points, 2,190 bands, 400 eV screening cutoff): 2.3 min on 16 vCPUs (AMD EPYC).", "Our DFT code, r²SCAN single point with band energies (8 atoms, 108 k-points, bands at 12 k-points): 3 s on 4 vCPUs (AMD EPYC)."]}}